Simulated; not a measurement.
{"formula": "ZrCuAl", "space_group": "Imm2", "property": "plasma frequency and Fermi velocity", "method": {"name": "r²SCAN", "program": "The DFT code and BoltzTraP2 26.3.1", "known_error": "In our tests on 28 metals, its plasma frequencies missed the measured ones by 13% in the median and were mostly too high, most of all in the magnets Fe and FeSn, at 1.7 and 2.6 times the measured."}, "notes": ["BoltzTraP2 interpolated the bands from 356 irreducible k-points. The sums over the Fermi surface are at 300 K, without spin–orbit coupling. The plasma frequency is Drude's, unscreened. All electrons are taken to have one mean free path λ, which isn't calculated. Correlations that make electrons heavier are left out."], "structure": {"cell": {"a": 4.218, "b": 6.507, "c": 7.328}, "sites": [["Zr", "2a", 0, 0, 0], ["Zr", "2b", 0, 0.5, 0.0422], ["Cu", "4d", 0, 0.2126, 0.353], ["Al", "4d", 0, 0.2702, 0.6853]], "relaxed_in": "r²SCAN", "starting_structure": "a calculated one from the Alexandria database"}, "values": {"plasma_frequency_eV": 3.62, "rms_fermi_velocity_1e5_m_per_s": 3.87, "resistivity_times_mean_free_path_1e-16_ohm_m2": 15.1, "lowest_plasma_frequency_eV": 2.85, "highest_plasma_frequency_eV": 4.18, "resistivity_times_mean_free_path_along_best_axis_1e-16_ohm_m2": 11.2, "resistivity_times_mean_free_path_along_worst_axis_1e-16_ohm_m2": 24.2}, "ground_state": {"method": "r²SCAN", "program": "dft", "energy_above_hull_meV_per_atom": 48, "magnetic_order": "none"}, "notes_on_the_results": {"notes": ["The plasma frequency is 4.18 eV along b, 3.70 along c and 2.85 along a, with a root mean square of 3.62. On their own k-mesh, these sums have 0.56 states per eV and atom at the Fermi level.", "The resistivity times λ is 11.2 × 10⁻¹⁶ Ω m² along b, 14.9 along c and 24.2 along a, with a harmonic mean of 15.1.", "The remaining notes are on the crystal's structure and ground state.", "The crystal lies 48 meV per atom above another structure of this formula, one from Alexandria in space group P-62m."]}, "run_times": {"this_property": ["r²SCAN single point with band energies (6 atoms, 500 k-points, bands at 136 k-points): 32 s on 4 vCPUs (Intel Xeon).", "r²SCAN single point with band energies, 2 runs (6 atoms, 500 k-points): 7 s (bands at 356 k-points) and 14 s (bands at 320 k-points) on 16 vCPUs.", "BoltzTraP2, band interpolation and Boltzmann transport, 2 runs (6 atoms, 5 bands): 3 s (136 irreducible k-points) and 4 s (356 irreducible k-points) on 4 vCPUs (AMD EPYC).", "Together these used 8.2 vCPU-minutes."]}}